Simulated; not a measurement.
{"film": "amorphous In–Ga–Zn oxide (In:Ga:Zn = 2:1:2)", "defect": "an oxygen vacancy", "method": "Plane-wave PAW DFT in VASP 6.6.1, with the potentials In_d, Ga_d_GW, Zn, O and H, at 450 eV, in a periodic amorphous cell of about 72 metal atoms, made self-consistent at the one k-point (¼, ¼, ¼). Each run begins with a rough one in PBEsol, which in a charged cell gives a BRMIX warning, as it starts from neutral atoms. Every run is a single point at a structure that r²SCAN relaxed in our DFT code, in a cell that a learned potential had quenched. A defect's structure is a minimum from a search about one site. It needn't be the lowest there, nor its charge the stable one. The cell has one defect for about 100 O, and a uniform background cancels any charge. Its O are matched to the perfect film's by the least movement, which also names any vacant site, and a distance from the defect is from the nearest of that site and its H. The O K edge is the absorption of X-rays by one O's 1s electron, in the dipole approximation, as the mean of three polarisations. The cell is made self-consistent, without spin, with a whole 1s electron or half of one taken from that O and from the cell, in the meta-GGA r²SCAN or LAK. With that density held, the empty levels are found at four special k-points. A line's energy is its level, plus the cost in total energy of the whole hole in the same functional, plus one constant for each method, which puts crystalline ZnO's highest peak at 537.6 eV, the median of seven published spectra, which span 1.1 eV. Lines are Gaussians, 1 eV wide at half height, and there are no vibrations or excitations of a second electron. Everything is for 528 to 548 eV. The edge is where the cross-section first reaches 0.25 Mb, the mean energy is weighted by it, and a peak is a maximum that stands out by 3% of the highest. An initial-state shift is the depth of r²SCAN's 1s level with no hole, less the mean in the perfect cell. For that, the levels of the half of the atoms that lie furthest from the defect are aligned with the perfect cell's. The O is the hydroxyl's, or at a vacancy the one within 4 Å whose level the vacancy changes most, up or down. It's compared with the O at the same site of the perfect film. A film's spectrum would be the mean over all its O. The initial-state shifts aren't corrected for the charged defect's periodic images or background. In, Ga and Zn count as bonded to O within 2.65, 2.35 and 2.5 Å, and to H within 2.45, 2.2 and 2.25, and H to O within 1.3.", "film's_making": "The film is modelled by 7 cubic, periodic and stoichiometric cells of 161 atoms, with no surface and no hydrogen of their own. A learned potential cooled each from a melt, at 10 K/ps from 1,900 to 700 K, at no pressure. 1 more of this film's cells was dropped for beginning to crystallise. r²SCAN relaxed the cells to zero pressure, though a cube keeps a shear stress of about 1 GPa, and aged them: it put a vacancy (neutral, and +2) or a proton at each O, or a hydride beside each metal atom, relaxed, undid that and relaxed again, and kept any form that was over 0.04 eV lower with no O–O or metal–metal bond. A wider search can still find lower ones. A sputtered or ALD film isn't made so, and its structure may differ.", "known_errors": "At three sites in r²SCAN with a whole hole, a 3×3×3 mesh in place of the four k-points changed the cross-section by 1% on average, and moved the edge and peaks by at most 0.1 eV, though a faint peak can come or go. No larger cell was tried, and no second code has repeated a spectrum.", "lab_check": "Six measured peaks of crystalline β-Ga₂O₃, In₂O₃ and Mg(OH)₂ were compared with our nearest ones. On the scale that we had fixed beforehand, from the highest peaks of ZnO and MgO, r²SCAN's with a whole hole were 1.0 eV off on average, or 30% of the peaks' spacing, which misses our bar of 15%. That matched different peaks of MgO, so after seeing the spectra we set the scale here on ZnO alone. On it the miss is 0.5 eV (15%) with a whole hole in either functional, which is no fresh test. Half a hole does as well on the oxides, but gives no separate first peak in the hydroxide. The heights weren't checked, and we found no measured spectrum of a film like these or of a defect.", "series": "O K edges: oxygen vacancies in amorphous In–Ga–Zn oxide (In:Ga:Zn = 2:1:2)", "cell": {"name": "cell 6, site 78", "atoms_with_no_defect": "In28 Ga14 Zn28 O91", "side_Å": 12.82, "film's_density_g/cm³": 6.03}, "charge": "+2", "metals_about_the_vacant_site_in_the_perfect_film": "In3Zn", "atoms_within_4_Å_of_the_defect_or_described_below,_by_their_numbers_in_this_cell,_xyz_in_Å": "the vacant site: 0.00 0.00 0.00; O 151: 0.97 -0.29 -1.59; Zn 68: -0.77 0.28 -1.82; O 83: -0.05 -1.67 1.47; In 5: 1.47 -1.69 -0.21; In 10: -0.18 2.32 1.19; Zn 69: 1.06 -0.30 2.52; O 140: -2.56 0.09 -1.39; O 128: -0.33 1.00 2.77; O 70: 2.54 -0.91 1.47; O 104: 0.55 3.00 -0.59; In 20: -2.16 -1.82 1.54; O 141: 2.12 2.22 1.39; O 71: -2.13 -2.73 -0.38; O 134: -2.23 2.65 0.75; O 84: -0.55 1.90 -2.95; Ga 40: 2.44 2.53 -0.56; Zn 59: -3.38 1.24 0.10; Zn 47: 1.75 0.73 -3.10; O 92: -3.37 -0.15 1.50; O 121: 0.76 -3.62 -0.55; O 115: 3.72 1.19 -0.51", "O": "atom 115", "is": "the most changed O within 4 Å", "neighbours_(and_how_many_O_each_metal_has)": "Ga at 1.86 Å (5 O), Zn at 1.89 Å (5 O), Zn at 1.90 Å (4 O)", "from_the_defect_Å": 3.94, "in_the_perfect_film": "Ga at 1.91 Å (5 O), Zn at 1.93 Å (4 O), Zn at 1.97 Å (5 O)", "moved_from_there_Å": 0.59, "initial-state_shift_in_r²SCAN_eV": -0.52, "of_which_the_change_from_the_perfect_film_eV": -0.53, "absorption_in_the_perfect_film": {"cross-section_in_Mb_at_every_0.5_eV_from_528_eV": {"r²SCAN, whole hole": "0.00 0.00 0.00 0.00 0.00 0.01 0.04 0.14 0.33 0.50 0.61 0.75 0.93 1.03 1.02 0.99 0.93 0.87 0.76 0.62 0.50 0.51 0.53 0.48 0.46 0.47 0.48 0.48 0.46 0.45 0.45 0.47 0.47 0.42 0.37 0.34 0.33 0.31 0.32 0.35 0.34", "r²SCAN, half a hole": "0.00 0.00 0.00 0.00 0.01 0.04 0.10 0.23 0.36 0.44 0.53 0.66 0.84 1.06 1.14 1.08 1.10 1.06 0.95 0.79 0.72 0.72 0.66 0.60 0.56 0.55 0.56 0.55 0.54 0.54 0.59 0.62 0.57 0.49 0.43 0.40 0.37 0.38 0.39 0.37 0.35", "LAK, whole hole": "0.00 0.00 0.00 0.00 0.00 0.01 0.05 0.16 0.36 0.51 0.61 0.77 0.95 1.00 0.97 0.93 0.91 0.84 0.72 0.58 0.49 0.50 0.51 0.46 0.44 0.45 0.45 0.45 0.44 0.44 0.44 0.45 0.46 0.42 0.37 0.34 0.32 0.30 0.32 0.34 0.33"}, "peaks_in_eV_(and_Mb)": {"r²SCAN, whole hole": "534.6 (1.03), 538.8 (0.54), 543.7 (0.48)", "r²SCAN, half a hole": "534.9 (1.15), 543.4 (0.62)", "LAK, whole hole": "534.4 (1.01), 538.8 (0.52)"}, "edge_eV": {"r²SCAN, whole hole": 531.8, "r²SCAN, half a hole": 531.56, "LAK, whole hole": 531.73}, "mean_energy_eV": {"r²SCAN, whole hole": 538.55, "r²SCAN, half a hole": 538.73, "LAK, whole hole": 538.5}}, "absorption_with_the_defect": {"cross-section_in_Mb_at_every_0.5_eV_from_528_eV": {"r²SCAN, whole hole": "0.00 0.00 0.00 0.00 0.00 0.02 0.05 0.12 0.23 0.31 0.44 0.65 0.87 1.02 0.95 0.87 0.91 0.97 0.88 0.70 0.57 0.58 0.62 0.56 0.47 0.44 0.48 0.51 0.47 0.45 0.50 0.52 0.48 0.47 0.46 0.41 0.40 0.43 0.44 0.42 0.38", "r²SCAN, half a hole": "0.00 0.00 0.00 0.01 0.02 0.05 0.10 0.18 0.22 0.26 0.36 0.53 0.77 0.99 0.98 0.92 1.01 1.08 1.02 0.84 0.73 0.77 0.78 0.68 0.58 0.56 0.61 0.59 0.55 0.58 0.62 0.61 0.60 0.59 0.50 0.47 0.52 0.53 0.49 0.46 0.43", "LAK, whole hole": "0.00 0.00 0.00 0.00 0.01 0.02 0.06 0.14 0.23 0.31 0.46 0.68 0.89 0.99 0.90 0.86 0.92 0.94 0.83 0.65 0.54 0.55 0.58 0.53 0.45 0.42 0.46 0.48 0.44 0.43 0.49 0.51 0.47 0.47 0.46 0.40 0.39 0.41 0.42 0.41 0.37"}, "peaks_in_eV_(and_Mb)": {"r²SCAN, whole hole": "534.5 (1.02), 536.5 (0.97), 538.9 (0.62), 541.5 (0.51), 543.3 (0.52), 546.8 (0.44)", "r²SCAN, half a hole": "534.7 (1.01), 536.5 (1.08), 538.8 (0.79), 541.1 (0.61), 543.1 (0.62), 546.3 (0.53)", "LAK, whole hole": "534.4 (0.99), 536.3 (0.95), 538.9 (0.58), 541.4 (0.49), 543.3 (0.51), 547.1 (0.42)"}, "edge_eV": {"r²SCAN, whole hole": 532.12, "r²SCAN, half a hole": 532.37, "LAK, whole hole": 532.11}, "mean_energy_eV": {"r²SCAN, whole hole": 539.03, "r²SCAN, half a hole": 539.3, "LAK, whole hole": 538.97}}, "change_from_the_perfect_film_eV": {"edge": {"r²SCAN, whole hole": 0.32, "r²SCAN, half a hole": 0.81, "LAK, whole hole": 0.37}, "mean energy": {"r²SCAN, whole hole": 0.48, "r²SCAN, half a hole": 0.56, "LAK, whole hole": 0.47}}, "run_times": ["r²SCAN ground state, with core levels and field gradients, in VASP, 2 runs (160 to 161 atoms): 481 to 590 s each on 16 vCPUs (AMD EPYC, Intel Xeon).", "r²SCAN single point with a core hole, and its absorption at that density, in VASP, 2 runs (160 to 161 atoms): 1,920 to 1,952 s each on 16 vCPUs (AMD EPYC, Intel Xeon).", "r²SCAN single point with half a core hole, and its absorption at that density, in VASP, 2 runs (160 to 161 atoms): 1,967 to 1,986 s each on 16 vCPUs (AMD EPYC, Intel Xeon).", "LAK single point with a core hole, and its absorption at that density, in VASP, 2 runs (160 to 161 atoms): 3,004 to 3,383 s each on 16 vCPUs (AMD EPYC).", "LAK ground state, with core levels and field gradients, in VASP, 2 runs (160 to 161 atoms): 460 to 859 s each on 16 vCPUs (AMD EPYC, Intel Xeon)."]}